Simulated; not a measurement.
{"reaction": "ZnMe(NiPr2) → ZnMe + NiPr2", "what": "Loss of NiPr2 from (diisopropylamido)(methyl)zinc as a radical, in the gas", "ligands": {"Me": "methyl", "NiPr2": "diisopropylamido"}, "about": "Each species is calculated as one uncharged molecule in vacuum, in its lowest form found, whatever its form in a real solid, liquid or vapour. Molecules are chosen to fill series, and some have never been made.", "series": ["Loss of NiPr2 from MMe(NiPr2) as a radical, in the gas", "Loss of X from ZnMeX as a radical, in the gas", "Loss of NiPr2 from Zn(NiPr2)Z as a radical, in the gas"], "method": {"program": "The DFT code, in Gaussian basis sets, with all electrons and scalar relativity (X2C).", "structures": "Shapes, conformers and spins were searched with the learned potential OrbMol-v2. The lowest few of each spin were then relaxed in PBE0-D3(BJ), which also gave the harmonic vibrations. That used x2c-TZVPPall on C and H, and the energies' basis on other atoms.", "energies": "Single points on those structures, each with a search for lower electronic states, in x2c-TZVPPall (quadruple zeta from K on) with added diffuse functions, and with no counterpoise correction. Open shells are unrestricted, and so is a singlet where that lowers it. Each species has the spin that is lowest in ωB97M-V, which is the main method. ωB97M(2) is a double hybrid.", "CCSD(T)": "On restricted Hartree–Fock orbitals, in x2c-TZVPPall, plus MP2's change on going to x2c-QZVPPall with added diffuse functions. Hf to Hg instead have cc-pwCVTZ-PP and cc-pwCVQZ-PP, with core potentials. The valence is correlated, with any shells just under it, and the rest is frozen. It isn't extrapolated to a complete basis.", "thermal_terms": "An ideal gas at 1 bar, of rigid rotors with PBE0-D3(BJ)'s unscaled harmonic vibrations. The entropy of modes under about 100 cm⁻¹ is damped by Grimme's formula. Only one conformer counts, so entropies and free energies of floppy molecules are rough. All the methods share these terms, and the spin–orbit shift.", "charges_and_bond_orders": "Intrinsic charges and spin populations come from the DFT code's own form of intrinsic atomic orbitals, and bond orders are Wiberg–Mayer indices in similar orbitals.", "spin_orbit_coupling": "Only degenerate radicals' first-order lowering is counted, from their PBE0 orbitals, or for a free atom from the DFT code's built-in PBE atom."}, "check_against_measurements": "This reaction counts as unchecked, as the check had too few cases like it. On 36 measured main-group bond enthalpies (nearly all to H, halogens or alkyls, and none of them to Ga or In), ωB97M-V is off by a mean of 10 kJ/mol (3.1%), and passes the marks that were set beforehand.", "check_of_the_search": "Of 139 random reactions that were searched again, with 2.5 times the effort and other random starts, 0 of 263 species and 2 of 32 saddles came out over 4 kJ/mol lower. The largest fall in a barrier was 41 kJ/mol (13%). The reaction enthalpies moved by a mean of 0.1 kJ/mol (0.04%). That leaves out 1 whose repeat hadn't ended.", "doubts": ["Some of these results are doubtful; see the notes after them."], "products_less_reactants": {"enthalpy_at_298_K_kJ_per_mol": {"ωB97M-V": 301.0, "PBE0-D3(BJ)": 285.6, "r²SCAN-D4": 282.0, "ωB97M(2)": 313.9, "CCSD(T)": 326.0}, "agreement": "The 5 values agree on its sign. They span 44 kJ/mol, or 15% of ωB97M-V's.", "its_parts_kJ_per_mol": {"ωB97M-V electronic energy": 310.2, "spin–orbit shift": 0.0, "PBE0-D3(BJ) zero-point energy": -9.6, "heating to 298 K": 0.4}, "PBE0-D3(BJ)_entropy_at_298_K_J_per_mol_K": 166, "ωB97M-V_Gibbs_energy_at_1_bar_kJ_per_mol": {"298 K": 252, "500 K": 216, "700 K": 180}, "D3(BJ)_dispersion's_part_of_PBE0's_value_kJ_per_mol": 14.0}, "the_broken_bond_in_PBE0-D3(BJ)": {"ligand": "NiPr2", "distances_Å": {"Zn–N": 1.819}, "bond_order": 0.48, "relaxed_force_constant_N_per_m": 323, "ligand's_intrinsic_charge_e": -0.7, "ligand's_Bader_charge_e": -0.54, "electronic_energy_to_part_the_unrelaxed_fragments_kJ_per_mol": 307, "their_relaxation_afterwards_kJ_per_mol": {"the rest": -5, "the ligand": -9}}, "ceilings_on_the_rate": {"method": "A rough ceiling, as no path was searched: the equilibrium constant, times the rate at which the two products would rejoin if every collision of hard spheres 5 Å across did so, and at most kT/h. A barrier to rejoining, a change of spin or the need to line up makes the real rate lower, perhaps by powers of ten. It's the forward rate alone, in the high-pressure limit, so a small molecule at a reactor's pressure can be far slower, and a surface far faster. The rates aren't checked against measurements, and an error of 10 kJ/mol changes one 8-fold at 300 °C. The methods share their entropies, whose error can be tenfold too, and isn't in the spread.", "200 °C": {"log10_of_the_rate_per_s": {"ωB97M-V": -14.6, "PBE0-D3(BJ)": -12.9, "r²SCAN-D4": -12.5, "ωB97M(2)": -16.0, "CCSD(T)": -17.3}, "spread_across_methods_in_powers_of_ten": 4.9, "in_ωB97M-V": {"set_by": "the products' parting", "ΔH_kJ_per_mol": 299, "log10_of_the_prefactor_of_exp(−ΔH/RT)_per_s": 18.5}}, "300 °C": {"log10_of_the_rate_per_s": {"ωB97M-V": -8.8, "PBE0-D3(BJ)": -7.3, "r²SCAN-D4": -7.0, "ωB97M(2)": -9.9, "CCSD(T)": -11.0}, "spread_across_methods_in_powers_of_ten": 4.0, "in_ωB97M-V": {"set_by": "the products' parting", "ΔH_kJ_per_mol": 298, "log10_of_the_prefactor_of_exp(−ΔH/RT)_per_s": 18.4}}, "400 °C": {"log10_of_the_rate_per_s": {"ωB97M-V": -4.7, "PBE0-D3(BJ)": -3.5, "r²SCAN-D4": -3.2, "ωB97M(2)": -5.7, "CCSD(T)": -6.6}, "spread_across_methods_in_powers_of_ten": 3.4, "in_ωB97M-V": {"set_by": "the products' parting", "ΔH_kJ_per_mol": 297, "log10_of_the_prefactor_of_exp(−ΔH/RT)_per_s": 18.4}}}, "species": [{"species": "ZnMe(NiPr2)", "name": "(diisopropylamido)(methyl)zinc", "formula": "C7H17NZn", "spin": "singlet", "starts_relaxed": {"by the learned potential": 32, "by DFT, until clearly higher": 3}, "in_PBE0-D3(BJ)": {"bonds_to_the_centre": [{"ligand": "Me", "count": 1, "distances_Å": {"Zn–C": 1.913}, "bond_order": 0.63, "relaxed_force_constant_N_per_m": 240, "ligand's_intrinsic_charge_e": -0.55}, {"ligand": "NiPr2", "count": 1, "distances_Å": {"Zn–N": 1.819}, "bond_order": 0.48, "relaxed_force_constant_N_per_m": 323, "ligand's_intrinsic_charge_e": -0.7}], "angles_degrees": {"C–Zn–N": [180]}, "centre's_charge_e": {"intrinsic": 1.25, "Bader": 0.92}, "dipole_moment_D": 0.28, "highest_filled_level_eV": -5.58, "orbital_gap_eV": 5.3, "zero_point_energy_kJ_per_mol": 601.8, "entropy_at_298_K_J_per_mol_K": 478, "strongest_harmonic_infrared_bands_[cm⁻¹,km/mol]": [[1221, 100], [2968, 71], [3013, 64], [3110, 71], [3125, 141]], "atoms_Å": "Zn 0.000 0.000 0.000; C 1.395 1.239 0.421; H 1.726 1.767 -0.477; H 2.261 0.726 0.844; H 1.057 1.985 1.143; C -3.256 -0.678 -1.860; C -1.865 -1.298 -1.737; C -0.922 -0.659 -2.740; N -1.322 -1.183 -0.402; C -1.884 -2.068 0.595; C -1.401 -3.509 0.440; C -1.560 -1.559 1.987; H -3.679 -0.844 -2.854; H -3.199 0.400 -1.683; H -3.948 -1.101 -1.130; H -1.952 -2.362 -2.008; H 0.061 -1.134 -2.712; H -1.310 -0.734 -3.758; H -0.800 0.410 -2.524; H -2.981 -2.075 0.501; H -1.597 -3.890 -0.563; H -0.323 -3.560 0.614; H -1.900 -4.173 1.151; H -1.973 -2.211 2.758; H -0.473 -1.532 2.142; H -1.957 -0.552 2.139"}}, {"species": "ZnMe", "name": "methylzinc", "formula": "CH3Zn", "spin": "doublet", "⟨S²⟩_in_ωB97M-V": 0.756, "starts_relaxed": {"by the learned potential": 16, "by DFT, until clearly higher": 3}, "in_PBE0-D3(BJ)": {"bonds_to_the_centre": [{"ligand": "Me", "count": 1, "distances_Å": {"Zn–C": 2.005}, "bond_order": 0.64, "relaxed_force_constant_N_per_m": 138, "ligand's_intrinsic_charge_e": -0.57}], "centre's_charge_e": {"intrinsic": 0.57, "Bader": 0.32}, "centre's_intrinsic_spin_population": 0.57, "dipole_moment_D": 0.25, "highest_filled_level_eV": -5.12, "orbital_gap_eV": 2.98, "zero_point_energy_kJ_per_mol": 89.6, "entropy_at_298_K_J_per_mol_K": 254, "strongest_harmonic_infrared_bands_[cm⁻¹,km/mol]": [[452, 9], [1099, 5], [1432, 8], [3048, 14], [3156, 14]], "atoms_Å": "Zn 0.000 0.000 0.000; C -0.576 1.167 -1.526; H -1.552 1.592 -1.293; H -0.636 0.559 -2.429; H 0.159 1.962 -1.656"}}, {"species": "NiPr2", "name": "diisopropylaminyl radical", "formula": "C6H14N", "smiles": "CC(C)[N]C(C)C", "spin": "doublet", "⟨S²⟩_in_ωB97M-V": 0.754}], "notes_on_the_results": {"doubts": ["ωB97M-V's reaction energy is 25 kJ/mol below CCSD(T)'s 335 (both electronic), so the main value is unsure."]}, "run_times": ["search over shapes, conformers and spins, with the learned potential OrbMol-v2, 3 runs (5 to 26 atoms): 18 to 102 s each on 4 vCPUs (AMD EPYC).", "PBE0-D3(BJ) relaxations and vibrations, in the DFT code, 2 runs (21 to 26 atoms): 71 to 456 s each on 8 vCPUs (AMD EPYC).", "single points in four functionals, with PBE0's charges and bond orders, in the DFT code, 2 runs (21 to 26 atoms): 65 to 202 s each on 8 vCPUs (AMD EPYC).", "PBE0-D3(BJ) relaxations and vibrations, in the DFT code (5 atoms): 45 s on 4 vCPUs (AMD EPYC).", "single points in four functionals, with PBE0's charges and bond orders, in the DFT code (5 atoms): 32 s on 4 vCPUs (AMD EPYC).", "CCSD(T) in a triple-zeta basis, and MP2 in a quadruple-zeta one, in the DFT code (26 atoms): 30 s on one H200.", "CCSD(T) in a triple-zeta basis, and MP2 in a quadruple-zeta one, in the DFT code (5 atoms): 20 s on 4 vCPUs (AMD EPYC).", "CCSD(T) in a triple-zeta basis, and MP2 in a quadruple-zeta one, in the DFT code, in which at least one calculation stopped for want of memory (21 atoms): 104 s on 16 vCPUs (AMD EPYC).", "CCSD(T) in a triple-zeta basis, and MP2 in a quadruple-zeta one, in the DFT code (21 atoms): 586 s on 32 vCPUs (AMD EPYC).", "PBE0-D3(BJ) single points of the two unrelaxed fragments, in the DFT code (21 atoms): 11 s on 8 vCPUs (AMD EPYC)."]}